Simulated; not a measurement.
{"formula": "Ho4N2S3", "space_group": "C2/m", "property": "orbital make-up of the electronic states", "method": {"name": "r²SCAN, with Löwdin's projections of the states", "program": "our DFT code", "known_error": "In our tests on 61 crystals, our DFT code and VASP agreed within 0.05 eV on a centre and 1 point on a share nine times in ten, but another choice of orbitals often changes a share by 10 to 60% of itself, and typically moves a centre by 0.1 eV, or by 0.3 for an early metal's d and 0.7 for a metal's p."}, "notes": ["Our DFT code projects the states on free atoms' orbitals, made orthogonal by Löwdin's method, and our own script averages over energy, so counts and shares are approximate.", "A shell's centre is the mean energy of the middle 80% of its filled states, over all its element's atoms, and its marks are the means around their 10% and 90% points. Its count includes its share of the bonds, so a formally empty shell has one too.", "What a shell has below the lowest energy that is counted, as in the 2s bands of N, O and F, is left out, so its count can be short.", "Energies are from the valence-band top, and states are counted down to −12 eV. A shell may have gaps between its marks, so its centre is a mean and needn't be a level. Weight in a distant band can pull a mark far out, and the centre too.", "The shares of the highest filled and the lowest empty state are means over any states that are degenerate with them. Those within 0.3 eV can differ, since a flatter band nearby can outweigh that state.", "The rest of the states lies in shells that aren't named, such as most elements' outer s, or in no orbital, as between the atoms. Most metals' empty p shells aren't projected on, so their neighbours' counts and shares take in part of that weight.", "The d shell of Ho is wide enough to take in part of the neighbours' states, so its weight in the filled states can be too high.", "The remaining notes are on the crystal's structure and ground state.", "Ho is calculated as trivalent, with its 4f electrons held in the core, so their moment and levels are left out. Its PAW file is pslibrary's, regenerated with an added f projector that was set by agreement with VASP.", "The gap in r²SCAN is typically 20 to 30% too narrow, by our tests."], "caution": "The crystal's structure or ground state is in some doubt; see the notes after the results.", "structure": {"cell": {"a": 12.815, "b": 3.794, "c": 9.781, "beta": 128.26}, "sites": [["Ho", "4i", 0.2399, 0, 0.3519], ["Ho", "4i", 0.4369, 0, 0.146], ["N", "4i", 0.3565, 0, 0.6384], ["S", "2a", 0, 0, 0], ["S", "4i", 0.173, 0, 0.7827]], "relaxed_in": "r²SCAN", "starting_structure": "a calculated one, made by putting other elements into a structure from the Materials Project or the Crystallography Open Database and relaxing it with the learned potential PET-OMat"}, "values": {"filled_shells": {"Ho 5d": {"electrons_per_atom": 1.6, "centre_eV": -2.31, "lower_mark_eV": -5.7, "upper_mark_eV": -0.9}, "N 2p": {"electrons_per_atom": 4.1, "centre_eV": -1.28, "lower_mark_eV": -2.5, "upper_mark_eV": -0.6}, "S 3p": {"electrons_per_atom": 4.8, "centre_eV": -2.64, "lower_mark_eV": -3.9, "upper_mark_eV": -1.2}}, "shares_within_0.3_eV_of_the_valence_band_top_percent": {"N 2p": 60, "S 3p": 27, "Ho 5d": 10, "the rest": 4}, "shares_within_0.3_eV_of_the_conduction_band_bottom_percent": {"Ho 5d": 78, "S 3p": 11, "N 2p": 5, "the rest": 7}, "shares_of_the_highest_filled_state_percent": {"N 2p": 61, "S 3p": 29, "Ho 5d": 7, "the rest": 3}, "shares_of_the_lowest_empty_state_percent": {"Ho 5d": 75, "S 3p": 12, "N 2p": 7, "the rest": 6}}, "ground_state": {"method": "r²SCAN", "program": "our DFT code", "energy_above_hull_meV_per_atom": 0, "magnetic_order_without_4f_moments": "none"}, "notes_on_the_results": {"notes": ["The remaining notes are on the crystal's structure and ground state.", "Learned potentials relaxed some other structures of this formula and put them higher, and DFT didn't calculate them, so one may still be lower."]}, "run_times": {"this_property": ["Our DFT code, r²SCAN single point with density of states (9 atoms, 7×7×7 k-mesh, 16×16×16 k-mesh for the density of states): 94 s on 16 vCPUs (Intel Xeon)."]}}